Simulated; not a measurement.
{"material": "3 layers of BN, stacked as Ab Ca Ac", "series": ["3 layers of BN: the stacking changes"], "method": "Plane-wave PAW DFT in VASP, with static nuclei and a dipole correction, for a free-standing stack. It's relaxed in r²SCAN+rVV10 at 550 eV and 15×15 k-points, and again in each of rev-vdW-DF2, optB86b-vdW and LDA, on that method's own lattice. The lattice is the lone layer's. HSE06-D3(BJ) gives single points on the r²SCAN+rVV10 structures, at 450 eV and 12×12 k-points. Levels are generalised Kohn–Sham ones, on the mesh and the lines of symmetry, or for HSE06 on its mesh and at the main method's edges and valleys. Spin–orbit coupling is left out unless it's named, and starts with spin were tried in r²SCAN+rVV10. Each layer's type of structure is assumed, and it may never have been made in that form. The stacking is chosen, and keeps its threefold symmetry. It needn't be the lowest. The FFT grids are set by hand, so that compared runs share them, and VASP warns wherever one is under its accurate size.", "definitions": "A stacking's letters are its planes' sites from the bottom, with capitals for the anions and a space between layers. Two layers are parallel if the sites run the same way from the first plane of each to its second. The binding energy is against the layers alone on the same lattice, per area of one interface, and a spacing is between the facing planes of atoms. The potential's step is the electrostatic potential in the vacuum above less that below, and so is positive where the dipole points up. An electron's vacuum level is that much higher below than above. The polarisation is the dipole per area, which is ε₀ times the step. The moved electrons are those that cross the middle of a gap as the layers are put together.", "known_errors": ["Against measurements, r²SCAN+rVV10's mean absolute error, as a share of their mean, is 16% for the steps of BN's and four dichalcogenides' parallel stacks of 2 to 6 layers (chiefly Wang et al., arXiv:2108.07659, and Cao et al., arXiv:2407.20303; 14 values, mostly too low; 18% in changes between like cases, with 13 of 16 the right way; mark met); 0.3% for hexagonal layers' lattice constants, against their bulk crystals' (11 values, mostly too high; 2.2% in changes between like cases, with 53 of 53 the right way; mark met); 1.6% for the distances between layers' middles, against their bulk crystals' (13 values, mostly too high; 3.4% in changes between like cases, with 67 of 67 the right way; mark met). The marks are our own, and were set beforehand.", "r²SCAN+rVV10's steps are 10% off measured ones in bilayers and 20% in thicker stacks, for BN and dichalcogenides. It puts MoS₂'s above those of WS₂, MoSe₂ and WSe₂, where the one study of all four puts it lowest.", "The LDA has no long-range dispersion. Its binding energies in an early sample of bilayers differ from r²SCAN+rVV10's by 34% (144 cases, mostly below, and 50% at worst).", "Band edges and gaps weren't checked against measurements. These methods' gaps, HSE06's included, are usually under a free layer's quasiparticle gap."], "layers": [{"layer": "BN", "structure": "a flat honeycomb", "r²SCAN+rVV10": {"own_lattice_constant_A": 2.498, "strain_percent": 0.0, "size_of_its_own_step_V": 0.0}}], "each_layer_against_the_one_below": ["parallel", "antiparallel"], "lattice_constant_A": {"r²SCAN+rVV10": 2.498, "rev-vdW-DF2": 2.509, "optB86b-vdW": 2.51, "LDA": 2.489}, "binding_energy_meV_per_A2": {"r²SCAN+rVV10": 20.68, "LDA": 10.19}, "spacings_from_the_bottom_A": {"r²SCAN+rVV10": [3.278, 3.288], "rev-vdW-DF2": [3.27, 3.286], "optB86b-vdW": [3.256, 3.272], "LDA": [3.224, 3.248]}, "potential's_step_mV": {"r²SCAN+rVV10": -119.6, "rev-vdW-DF2": -137.6, "optB86b-vdW": -143.3, "LDA": -151.3, "HSE06-D3(BJ)": -113.3}, "methods_agree_on_its_sign": "yes", "polarisation_pC_per_m": {"r²SCAN+rVV10": -1.059, "rev-vdW-DF2": -1.218, "optB86b-vdW": -1.269, "LDA": -1.34, "HSE06-D3(BJ)": -1.003}, "rise_of_the_mean_potential_at_the_atoms_from_each_layer_to_the_next_mV": {"r²SCAN+rVV10": [-92.5, -24.7], "rev-vdW-DF2": [-106.3, -29.1], "rev-vdW-DF2 with spin–orbit coupling": [-106.3, -29.1], "optB86b-vdW": [-115.7, -25.0], "LDA": [-129.2, -19.8], "HSE06": [-89.5, -22.0]}, "electrons_moved_up_across_each_gap_1e12_per_cm2": {"r²SCAN+rVV10": [2.95, 0.14]}, "gap_eV": {"r²SCAN+rVV10": 4.976, "rev-vdW-DF2": 4.337, "rev-vdW-DF2 with spin–orbit coupling": 4.337, "optB86b-vdW": 4.35, "LDA": 4.207, "HSE06": 5.699}, "valence_and_conduction_edges_against_the_vacuum_above_eV": {"r²SCAN+rVV10": [-6.092, -1.116], "rev-vdW-DF2": [-6.038, -1.701], "rev-vdW-DF2 with spin–orbit coupling": [-6.038, -1.701], "optB86b-vdW": [-6.007, -1.658], "LDA": [-6.134, -1.927], "HSE06": [-6.624, -0.925]}, "their_places": {"r²SCAN+rVV10": ["0.95 of the way from Γ to K, with 1%, 39% and 59% on the layers from the bottom", "M, with 30%, 49% and 22% on the layers from the bottom"], "rev-vdW-DF2 with spin–orbit coupling": ["0.95 of the way from Γ to K, with 1%, 38% and 61% on the layers from the bottom", "M, with 30%, 48% and 22% on the layers from the bottom"], "HSE06": ["0.95 of the way from Γ to K, with 2%, 40% and 58% on the layers from the bottom", "M, with 28%, 48% and 23% on the layers from the bottom"]}, "r²SCAN+rVV10_structure": {"cell_A": [[2.1632, -1.2489, 0.0], [2.1632, 1.2489, 0.0], [0.0, 0.0, 21.0]], "fractional_positions": {"N": "0.0000 0.0000 0.3437; 0.6667 0.6667 0.4998; 0.0000 0.0000 0.6565", "B": "0.3333 0.3333 0.3438; 0.0000 0.0000 0.4998; 0.6667 0.6667 0.6564"}}, "run_times": ["r²SCAN+rVV10 relaxation in VASP, 4 runs (2 to 6 atoms): 38 to 400 s each on 8 vCPUs (AMD EPYC, Intel Xeon).", "r²SCAN+rVV10 single point and bands in VASP (6 atoms): 127 s on 16 vCPUs (Intel Xeon).", "rev-vdW-DF2 relaxation in VASP, 3 runs (2 to 6 atoms): 44 to 171 s each on 8 vCPUs (AMD EPYC, Intel Xeon).", "rev-vdW-DF2 single point and bands in VASP (6 atoms): 52 s on 16 vCPUs (AMD EPYC).", "rev-vdW-DF2 single point and bands with spin–orbit coupling in VASP (6 atoms): 233 s on 32 vCPUs (AMD EPYC).", "optB86b-vdW relaxation in VASP, 3 runs (2 to 6 atoms): 42 to 224 s each on 8 vCPUs (AMD EPYC).", "optB86b-vdW single point and bands in VASP (6 atoms): 60 s on 16 vCPUs (Intel Xeon).", "LDA relaxation in VASP, 3 runs (2 to 6 atoms): 11 to 91 s each on 8 vCPUs (AMD EPYC, Intel Xeon).", "LDA single point and bands in VASP (6 atoms): 49 s on 16 vCPUs (AMD EPYC).", "r²SCAN+rVV10 single points with spin in VASP (6 atoms): 507 s on 8 vCPUs (AMD EPYC).", "r²SCAN+rVV10 single points of the layers, together and alone, in VASP (6 atoms): 258 s on 8 vCPUs (AMD EPYC).", "HSE06-D3(BJ) single point in VASP (6 atoms): 209 s on 32 vCPUs (AMD EPYC)."]}